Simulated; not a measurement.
{"formula": "CdGaPS", "space_group": "R3m", "property": "Seebeck coefficient against doping and temperature", "of": {"carriers": "holes"}, "method": {"name": "Boltzmann equation at a constant relaxation time, on HSE06's bands with spin–orbit coupling, as our own script fitted them to its levels and r²SCAN's", "program": "The DFT code and BoltzTraP2 26.3.1"}, "notes": ["BoltzTraP2 interpolated the bands from 197 k-points that symmetry leaves distinct, and misses further points near the edges by about 1 meV.", "Each mass is that of one parabolic band with as many holes and the same conductivity or Seebeck coefficient.", "The values without an axis are for grains of all orientations side by side.", "While one sign of carrier conducts, the coefficient depends on how the relaxation time changes with energy, and not on its length. The second set of values has scattering in proportion to the density of states, which in doped crystals missed measurements by more, nearly always falling short, and sometimes had the wrong sign.", "Doping only moves the Fermi level in the static crystal's bands, which is crude at 10²¹ per cm³. Phonon drag and polarons are left out, and whether the crystal can be so doped or so heated isn't calculated.", "The remaining notes are on the crystal's structure and ground state.", "The gap in r²SCAN is typically 20 to 30% too narrow, by our tests."], "caution": "Some of these results are doubtful; see the notes after them.", "values": {"net_doping_per_cm3": [1e+18, 1e+19, 1e+20, 1e+21], "seebeck_coefficient_microvolt_per_K": {"300 K": [477, 290, 136, 37], "600 K": [597, 400, 214, 78], "900 K": [660, 462, 270, 116]}, "seebeck_coefficient_with_scattering_by_density_of_states_microvolt_per_K": {"300 K": [357, 180, 82, 4], "600 K": [501, 308, 144, 26], "900 K": [573, 376, 192, 53]}, "seebeck_coefficient_by_axis_microvolt_per_K": {"a": {"300 K": [476, 290, 136, 35], "600 K": [596, 400, 213, 73], "900 K": [656, 459, 266, 107]}, "c": {"300 K": [482, 292, 131, 53], "600 K": [600, 404, 220, 113], "900 K": [684, 486, 297, 160]}}, "conductivity_over_relaxation_time_1e18_per_ohm_m_s": {"300 K": [0.052, 0.51, 4.9, 41], "600 K": [0.048, 0.48, 4.7, 39], "900 K": [0.045, 0.45, 4.4, 38]}, "conductivity_over_relaxation_time_by_axis_1e18_per_ohm_m_s": {"a": {"300 K": [0.069, 0.67, 6.5, 53], "600 K": [0.064, 0.64, 6.3, 51], "900 K": [0.059, 0.59, 5.8, 48]}, "c": {"300 K": [0.018, 0.18, 1.8, 15], "600 K": [0.017, 0.17, 1.7, 17], "900 K": [0.017, 0.17, 1.7, 18]}}, "fermi_level_below_the_valence_band_top_eV": {"300 K": [-0.07, 0.0, 0.09, 0.31], "600 K": [-0.21, -0.08, 0.05, 0.29], "900 K": [-0.37, -0.19, 0.0, 0.27]}, "conductivity_mass_in_electron_masses": {"300 K": [0.54, 0.56, 0.57, 0.69], "600 K": [0.58, 0.58, 0.6, 0.71], "900 K": [0.62, 0.63, 0.64, 0.74]}, "seebeck_mass_in_electron_masses": {"300 K": [0.88, 0.94, 1.1, 1.2], "600 K": [1.1, 1.1, 1.2, 1.4], "900 K": [1.2, 1.2, 1.2, 1.4]}, "highest_power_factor_over_relaxation_time_1e10_W_per_m_K2_s": {"300 K": 9.2, "600 K": 26, "900 K": 51}, "doping_at_that_power_factor_per_cm3": {"300 K": 1e+20, "600 K": 3e+20, "900 K": 1e+21}, "seebeck_coefficient_at_that_power_factor_microvolt_per_K": {"300 K": 118, "600 K": 132, "900 K": 116}, "gap_of_these_bands_eV": 2.1}, "structure": {"cell": {"a": 3.949, "c": 19.997}, "sites": [["Cd", "3a", 0, 0, 0], ["Ga", "3a", 0, 0, 0.4949], ["P", "3a", 0, 0, 0.1261], ["S", "3a", 0, 0, 0.6112]], "relaxed_in": "r²SCAN", "starting_structure": "a calculated one, made by putting other elements into a structure from the Materials Project or the Crystallography Open Database and relaxing it with the learned potential PET-OMat"}, "ground_state": {"method": "r²SCAN", "program": "dft", "energy_above_hull_meV_per_atom": 39, "magnetic_order": "none"}, "notes_on_the_results": {"notes": ["The bands are r²SCAN's, corrected by a fit to HSE06's own levels at 58 k-points. Near the edges the fit misses a point that is left out of it by about 2 meV, on average.", "The bands have a gap of 2.10 eV, against a gap of 1.66 eV in r²SCAN with spin–orbit coupling.", "Within 0.3 eV of their top, the valence bands have maxima at Γ (one valley) and at Γ (one valley, 0.06 eV lower).", "The highest power factor is sought among the dopings of 10¹⁷ to 10²¹ per cm³ that give the coefficient the carriers' own sign, and leave the Fermi level within 0.5 eV of the gap. At 900 K it is still rising at one of those limits."], "on_the_method": {"known_error": "In our only tests with gaps over 1 eV in r²SCAN, on three oxides and TiCoSb, whose gaps reach 2.2 eV, it fell short of all 14 measured coefficients, typically by a third."}}, "run_times": {"this_property": ["r²SCAN+SOC single point with band energies, 5 runs (4 atoms, 108 k-points): from 10 s (bands at 8 k-points) to 21 s (bands at 68 k-points) on 4 vCPUs (AMD EPYC), summing to 70 s.", "r²SCAN+SOC single point with band energies (4 atoms, 108 k-points, bands at 103 k-points): 13 s on 16 vCPUs (AMD EPYC).", "Gaussian-process model of a hybrid's correction to the bands, 3 runs: 1 to 2 s each on 4 vCPUs (AMD EPYC), summing to 4 s.", "HSE06+SOC single point with band energies, 2 runs (4 atoms, 64 k-points, light settings): 47 s (bands at 20 k-points) and 49 s (bands at 28 k-points) on 16 vCPUs (AMD EPYC).", "BoltzTraP2, band interpolation and Boltzmann transport (4 atoms, 12 bands, 197 irreducible k-points): 20 s on 4 vCPUs (AMD EPYC).", "BoltzTraP2, band interpolation and search for valleys (4 atoms, 12 bands, 197 irreducible k-points): 20 s on 4 vCPUs (AMD EPYC).", "Together these used 37 vCPU-minutes."]}}